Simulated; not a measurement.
{"formula": "RbAgRuF6", "space_group": "P312", "property": "magnetic ground state among collinear orders", "method": {"name": "r²SCAN", "program": "dft", "known_error": "On insulators without a U in our tests, it told rightly whether a magnet has a net moment or is an antiferromagnet in 124 of 135, missed measured ordered moments by 0.4 μB on average, and gave an order to 9 of 22 that really have none. Its competing phases and elements may have used any of our builds. Put on one zero, their energies agreed within 0.13 meV per atom in nine of ten, but about one magnetic run in fifty ended in another state."}, "notes": ["The moments are spins alone, and a site's is that within a sphere whose radius is about 0.4 of its atom's shortest bond. That holds only a third to three quarters of a 4d or 5d ion's spin."], "caution": "Some of these results are doubtful; see the notes after them.", "structure": {"cell": {"a": 6.038, "c": 5.45}, "sites": [["Rb", "1a", 0, 0, 0], ["Ag", "1d", "1/3", "2/3", 0.5], ["Ru", "1f", "2/3", "1/3", 0.5], ["F", "6l", 0.4031, 0.0615, 0.6933]], "relaxed_in": "r²SCAN", "starting_structure": "a calculated one from the Alexandria database"}, "values": {"magnetic_order": "ferromagnetic", "kind_of_order_is_decided_in_this_method": false, "net_moment_μB_per_formula_unit": 2.0, "magnetisation_T": 0.14, "site_moments_μB": {"Ru": 1.19, "F": 0.06}, "list_of_orders": [{"order": "spins opposed in all of the Ru–Ru pairs at 5.45 Å and none at 6.04 Å", "energy_meV_per_magnetic_atom": -0.1}, {"order": "parallel spins", "energy_meV_per_magnetic_atom": 0}, {"order": "spins opposed in all of the Ru–Ru pairs at 5.45 Å and 2/3 at 6.04 Å", "energy_meV_per_magnetic_atom": 0.0}, {"order": "spins opposed in none of the Ru–Ru pairs at 5.45 Å and 2/3 at 6.04 Å", "energy_meV_per_magnetic_atom": 0.1}]}, "ground_state": {"method": "r²SCAN", "program": "dft", "energy_above_hull_meV_per_atom": 33}, "notes_on_the_results": {"notes": ["By their coarse meshes of k-points, the list's energies can be several meV off.", "The lowest orders that were compared lie within 1 meV per magnetic atom of each other, so in this method the crystal would order only below about 10 K, if at all, unless other pairs of spins couple more strongly.", "The magnetic order is undecided, since the lowest states are too close to rank with confidence. One of them has opposed spins and no net moment, and the values are for another.", "No state is clearly lower than this one, of those found from five collinear starts. The list's distances and energies, per Ru, are from rougher runs with fewer k-points, on the structure relaxed from parallel spins. With the full k-points, and relaxed only where that promised a gain, the best other state lies 0.1 meV per Ru lower. That is so slight that parallel spins are shown by convention. In the rougher runs, an opposed order at 0.0 meV per Ru has a gap in r²SCAN that is 0.07 eV wider than parallel spins'. The list leaves out the state without moments, which lies at +980.", "Without a U, the gap in r²SCAN of a compound with moments on an open d shell can be several times too narrow.", "The ground state leaves out spin–orbit coupling, which is strong on Ru, and can change or remove the moments, and with them the order and any gap."]}}